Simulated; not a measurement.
{"formula": "Sr4PbCeO8", "space_group": "P2/m", "property": "Bader charges", "method": {"name": "r²SCAN, with Bader's analysis of the density", "program": "our DFT code", "known_error": "In our tests on over 100 crystals, our DFT code's and VASP's mean charges of an element differed by 0.01 e in the median, and by about 0.3 e at most, in perchlorates, where our DFT code's match a calculation with all the electrons."}, "notes": ["Sites are numbered by element in the order of the structure's list, and are given only where an element's atoms differ by 0.05 e or more.", "A Bader charge is not an oxidation state: in a salt it's usually smaller, and in an alloy it also counts how the atoms share the space.", "Our own script averages the atoms' charges, and gives any maximum of the density on a bond between two like atoms of a non-metal or metalloid to those atoms.", "The values leave out spin–orbit coupling.", "The remaining notes are on the crystal's structure and ground state.", "The gap in r²SCAN is typically 20 to 30% too narrow, by our tests."], "structure": {"cell": {"a": 6.142, "b": 3.569, "c": 10.24, "beta": 91.4}, "sites": [["Sr", "2m", 0.0702, 0, 0.6848], ["Sr", "2m", 0.4312, 0, 0.176], ["Pb", "1b", 0, 0.5, 0], ["Ce", "1h", 0.5, 0.5, 0.5], ["O", "2m", 0.2229, 0, 0.9508], ["O", "2m", 0.2718, 0, 0.4538], ["O", "2n", 0.139, 0.5, 0.1912], ["O", "2n", 0.3635, 0.5, 0.6957]], "relaxed_in": "r²SCAN", "starting_structure": "a calculated one, made by putting other elements into a structure from the Materials Project or the Crystallography Open Database and relaxing it with the learned potential PET-OMat"}, "values": {"mean_charges_e": {"Sr": 1.58, "Pb": 2.0, "Ce": 2.29, "O": -1.33}, "charges_of_unlike_sites_e": {"O1": -1.3, "O2": -1.35, "O3": -1.3, "O4": -1.37}, "mean_basin_volumes_Å3": {"Sr": 16.9, "Pb": 15.1, "Ce": 16.0, "O": 15.7}}, "ground_state": {"method": "r²SCAN", "program": "our DFT code", "energy_above_hull_meV_per_atom": 3, "magnetic_order": "none"}, "run_times": {"this_property": ["Our DFT code, r²SCAN single point with Bader charges (14 atoms, 180 k-points): 46 s on 4 vCPUs (Intel Xeon)."]}}